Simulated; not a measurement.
{"series": "One F atom in each repeat of the asymmetric 52.2° boundary (3 -4 0)/(2 -11 10) (Σ75) of Mo (bcc)", "what_changes": "its site, of which the three lowest are chosen and the rest sampled", "about": "These values are gathered from the members' own records, and the series may have further members that aren't given here. A pair of members is compared in the methods that have both. The methods disagree on it if two put it in opposite orders, each by more than any stated margin, and it's otherwise too close to tell if one is within that margin. Signs are counted likewise. A percentage is null where the mean size is within the margin. Agreement between methods doesn't show that they're right.", "quantities": [{"quantity": "the added specific resistance at 300 K, in fΩ m²", "methods_and_checks": ["Plane-wave DFT, of one flat boundary in a small repeat, which r²SCAN relaxed from learned potentials' proposals. Clean, it has about 0.94 fΩ m² in r²SCAN. A resistance is from the Landauer transmission, and leaves out the perfect crystals' ballistic one. We found no usable measurement of what a known amount of an impurity adds to a boundary's resistance. On elemental metals' clean boundaries this method missed its lab check, as in earlier studies, since real polycrystals resisted up to several times as much. These energies haven't been compared with measurements."], "members": [{"member": "number 1 of a learned potential's 129 sites", "r²SCAN": 0.02, "PBEsol": 0.02, "LAK": 0.019}, {"member": "number 2 of a learned potential's 129 sites", "r²SCAN": 0.038, "PBEsol": 0.036, "LAK": 0.04}, {"member": "number 3 of a learned potential's 129 sites", "r²SCAN": 0.028, "PBEsol": 0.025, "LAK": 0.028}, {"member": "number 16 of a learned potential's 129 sites", "r²SCAN": 0.013, "PBEsol": 0.009, "LAK": 0.015}, {"member": "number 41 of a learned potential's 129 sites", "note": "The guest moved by 1.2 Å from the potential's site, and may now be at another of this series.", "r²SCAN": 0.036, "PBEsol": 0.039, "LAK": 0.033}, {"member": "number 67 of a learned potential's 129 sites", "r²SCAN": 0.072, "PBEsol": 0.059, "LAK": 0.084}, {"member": "number 92 of a learned potential's 129 sites", "r²SCAN": 0.076, "PBEsol": 0.067, "LAK": 0.086}, {"member": "number 117 of a learned potential's 129 sites", "r²SCAN": 0.048, "PBEsol": 0.047, "LAK": 0.045}], "agreement": {"margin": 0.01, "all methods": {"on_each_member's_sign": {"agree": 7, "disagree": 0, "too_close_to_tell": 1}, "on_each_pair's_order": {"agree": 20, "disagree": 0, "too_close_to_tell": 8}}, "PBEsol against r²SCAN": {"on_each_member's_sign": {"agree": 7, "disagree": 0, "too_close_to_tell": 1}, "on_each_pair's_order": {"agree": 20, "disagree": 0, "too_close_to_tell": 8}, "mean_difference": -0.00362, "mean_absolute_difference_as_percent_of_the_mean_size": 10.6, "mean_absolute_difference_in_changes_between_members_as_percent_of_their_mean_size": 21.9}, "LAK against r²SCAN": {"on_each_member's_sign": {"agree": 8, "disagree": 0}, "on_each_pair's_order": {"agree": 21, "disagree": 0, "too_close_to_tell": 7}, "mean_difference": 0.00238, "mean_absolute_difference_as_percent_of_the_mean_size": 10.0, "mean_absolute_difference_in_changes_between_members_as_percent_of_their_mean_size": 23.7}}}, {"quantity": "the segregation energy from the bulk, in eV for each guest, which favours the boundary if negative", "methods_and_checks": ["Plane-wave DFT, of one flat boundary in a small repeat, which r²SCAN relaxed from learned potentials' proposals. Clean, it has about 0.94 fΩ m² in r²SCAN. A resistance is from the Landauer transmission, and leaves out the perfect crystals' ballistic one. We found no usable measurement of what a known amount of an impurity adds to a boundary's resistance. On elemental metals' clean boundaries this method missed its lab check, as in earlier studies, since real polycrystals resisted up to several times as much. These energies haven't been compared with measurements."], "members": [{"member": "number 1 of a learned potential's 129 sites", "r²SCAN": -3.18, "PBEsol": -3.05, "RPBE": -2.85}, {"member": "number 2 of a learned potential's 129 sites", "r²SCAN": -3.13, "PBEsol": -2.94, "RPBE": -2.78}, {"member": "number 3 of a learned potential's 129 sites", "r²SCAN": -2.94, "PBEsol": -2.75, "RPBE": -2.57}, {"member": "number 16 of a learned potential's 129 sites", "r²SCAN": -2.65, "PBEsol": -2.48, "RPBE": -2.33}, {"member": "number 41 of a learned potential's 129 sites", "note": "The guest moved by 1.2 Å from the potential's site, and may now be at another of this series.", "r²SCAN": -2.49, "PBEsol": -2.29, "RPBE": -2.15}, {"member": "number 67 of a learned potential's 129 sites", "r²SCAN": -1.14, "PBEsol": -0.97, "RPBE": -0.81}, {"member": "number 92 of a learned potential's 129 sites", "r²SCAN": -0.89, "PBEsol": -0.75, "RPBE": -0.69}, {"member": "number 117 of a learned potential's 129 sites", "r²SCAN": -0.27, "PBEsol": -0.21, "RPBE": -0.08}], "agreement": {"margin": 0.1, "all methods": {"on_each_member's_sign": {"agree": 7, "disagree": 0, "too_close_to_tell": 1}, "on_each_pair's_order": {"agree": 27, "disagree": 0, "too_close_to_tell": 1}}, "PBEsol against r²SCAN": {"on_each_member's_sign": {"agree": 8, "disagree": 0}, "on_each_pair's_order": {"agree": 27, "disagree": 0, "too_close_to_tell": 1}, "mean_difference": 0.156, "mean_absolute_difference_as_percent_of_the_mean_size": 7.5, "mean_absolute_difference_in_changes_between_members_as_percent_of_their_mean_size": 3.9}, "RPBE against r²SCAN": {"on_each_member's_sign": {"agree": 7, "disagree": 0, "too_close_to_tell": 1}, "on_each_pair's_order": {"agree": 27, "disagree": 0, "too_close_to_tell": 1}, "mean_difference": 0.304, "mean_absolute_difference_as_percent_of_the_mean_size": 14.6, "mean_absolute_difference_in_changes_between_members_as_percent_of_their_mean_size": 5.6}}}]}